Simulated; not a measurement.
{"formula": "C8H12N6O4", "space_group": "P2_1/c", "property": "effective masses", "method": {"name": "r²SCAN+rVV10 without spin–orbit coupling or phonons, as the bare bands' conductivity masses, averaged over each edge's carriers at 300 K", "program": "The DFT code and BoltzTraP2 26.3.1"}, "notes": ["A carrier's mass is the harmonic mean over directions.", "The distance to the next band is the least at one k-point, among the states within 0.1 eV of the edge.", "A density-of-states mass gives the effective density of states at 300 K, and can lie under the conductivity mass where a band isn't parabolic.", "Coordinates of k are in the reciprocal axes of the conventional cell.", "The remaining notes are on the crystal's structure and ground state.", "In a crystal of molecules, the gap in r²SCAN+rVV10 was typically 35 to 45% narrower than by G₀W₀ in our tests."], "structure": {"cell": {"a": 5.177, "b": 17.932, "c": 6.366, "beta": 110.11}, "sites": [["C", "4e", 0.1173, 0.2103, 0.1494], ["C", "4e", 0.1312, 0.0095, 0.5947], ["C", "4e", 0.2099, 0.6366, 0.5167], ["C", "4e", 0.3496, 0.5494, 0.1346], ["H", "4e", 0.0921, 0.0174, 0.7518], ["H", "4e", 0.1494, 0.6949, 0.9434], ["H", "4e", 0.2176, 0.0625, 0.5645], ["H", "4e", 0.3141, 0.2349, 0.2437], ["H", "4e", 0.2764, 0.0756, 0.1752], ["H", "4e", 0.3211, 0.5861, 0.5833], ["O", "4e", 0.3154, 0.6091, 0.0351], ["O", "4e", 0.4162, 0.0307, 0.2116], ["N", "4e", 0.0636, 0.1383, 0.1037], ["N", "4e", 0.1145, 0.7488, 0.4392], ["N", "4e", 0.3264, 0.7029, 0.5462]], "relaxed_in": "r²SCAN+rVV10", "starting_structure": "a measured one from the Crystallography Open Database"}, "values": {"electron_mass_mₑ": 3.9, "electron_masses_by_direction_mₑ": {"at 6° from the normal to the bc plane": 1.7, "at 6° from c": 7.0, "along b": 29}, "electron_density_of_states_mass_mₑ": 5.5, "effective_density_of_conduction_states_at_300_K_per_cm3": 3.2e+20, "conduction_bottom_at": "zone-boundary point k = (0.5, 0, 0)", "distance_to_the_next_conduction_band_eV": 0.0, "hole_mass_mₑ": 15, "hole_masses_by_direction_mₑ": {"at 11° from a": 11, "along b": 16, "at 11° from the normal to the ab plane": 20}, "hole_density_of_states_mass_mₑ": 8.2, "effective_density_of_valence_states_at_300_K_per_cm3": 5.9e+20, "valence_top_at": "zone-boundary point k = (0.5, 0, 0)", "distance_to_the_next_valence_band_eV": 0.0}, "ground_state": {"method": "r²SCAN+rVV10", "program": "dft", "energy_above_hull_meV_per_atom": 192, "magnetic_order": "none"}, "notes_on_the_results": {"on_the_method": {"known_error": "We have no test on crystals of molecules or on bands as narrow as its electrons' and holes', whose masses depend strongly on the functional, and whose real carriers often hop as small polarons."}}, "run_times": {"this_property": ["r²SCAN+rVV10 single point with band energies, 5 runs (60 atoms, 20 k-points): from 17 s (bands at 39 k-points) to 83 s (bands at 320 k-points) on 16 vCPUs, summing to 3.7 min.", "BoltzTraP2, band interpolation and Boltzmann transport (60 atoms, 15 bands, 354 irreducible k-points): 6 s on 4 vCPUs (Intel Xeon).", "Together these used 59 vCPU-minutes."]}}